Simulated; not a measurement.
{"material": "amorphous SiO₂/largely crystalline HfO₂ with an oxide layer of 75% Dy and 25% La", "family": "dipole layers between amorphous silica and largely crystalline hafnia", "design": {"dopant": "La", "codopant": "Dy", "share": 75}, "added_cations_1e14_per_cm2": {"Dy": 5.44, "La": 1.81}, "method": "Learned potentials made this structure. NEP89 quenched the two films, and PET-MAD relaxed them, and then, with every mass set to 25 u, melted the middle of the stack at 5000 K, held it at 3200 K for 4.5 ps, cooled it to 1400 K in 9 ps and then to 100 K, and relaxed it. r²SCAN in our DFT code at 500 eV (PAW, Γ point, dipole correction) then relaxed it for up to 12 steps, towards 0.12 eV/Å. Atoms tagged 0 stayed where the potentials put them, and those tagged 2 moved as one body. The undoped stacks' and crystalline oxides' values were calculated beforehand in our DFT code, with the same PAW files. A threshold shift is the vacuum step of a blank, which is the same stack with a layer of HfO₂, less this stack's. The learned potential is poor for open 4f shells, so it melted Y in place of Dy, and only the DFT relaxation tells the two apart. There Dy is trivalent, with its 4f electrons held in the core, so their levels are left out of the gap.", "check_against_measurements": "This method missed its check: for six elements, differences between mean shifts were 0.32 V off, where 0.25 was allowed and predicting no change gives 0.44. That supports a large change's direction, and not its size. The other quantities are unchecked. Measured with Dy alone, in other stacks: about −0.25 V from a 1 nm cap, of which an unknown share reached the interface (Van Elshocht et al., Journal of Vacuum Science and Technology B 27, 209, 2009).", "limits": "There is no silicon channel, gate metal or fixed charge, and the layer was put at the interface by hand. The potentials have no explicit long-range electrostatics. PET-MAD's energies favour large dipoles more than r²SCAN's do, so it probably exaggerates differences between layers. The slab's free faces can set its gap. The melt's height is fixed by an assumed volume for each oxide, which the added thickness mostly repeats.", "note": "This is one small glass. Its step scatters from glass to glass by 0.6 to 1.2 V, depending on the layer, so only the mean of many is a prediction. A state's shares are as our DFT code divides it among the atoms, and another division would give other shares.", "caution": "Some of these results are doubtful; see the notes after them.", "zero_of_the_shifts": "The blank only adds HfO₂ to HfO₂, which should shift nothing, yet its vacuum step lies 0.26 ± 0.05 V from that of the stack with no layer, for an unknown cause. So the zero of these shifts is unsure by about that much, and those from the blank were mostly more negative than the measured ones.", "threshold_shift_of_all_cells_V": {"mean": -0.403, "standard_error": 0.076, "cells": 128, "mean_from_the_stack_with_no_layer": -0.138}, "r2SCAN": {"vacuum_step_hafnia_less_silica_eV": -1.845, "slab_gap_eV": 4.15, "highest_filled_state_shares": {"Si": 0.01, "O": 0.95, "Hf": 0.02, "Dy": 0.02, "La": 0.0}, "lowest_empty_state_shares": {"Si": 0.0, "O": 0.4, "Hf": 0.6, "Dy": 0.0, "La": 0.0}, "threshold_shift_V": 0.452, "largest_force_left_eV_per_angstrom": 0.162, "dopants": {"Dy": {"effective_coordination_number": 5.33, "oxygen_bond_angstrom": 2.25, "share_of_its_oxygens_on_Si": 0.54, "share_of_its_oxygens_on_Hf": 0.42}, "La": {"effective_coordination_number": 5.39, "oxygen_bond_angstrom": 2.433, "share_of_its_oxygens_on_Si": 0.5, "share_of_its_oxygens_on_Hf": 0.4}}, "Si_O_Si_bridges": 42, "oxygens_on_one_Si": 12, "O_O_bonds": 0}, "structure_from_the_learned_potentials": {"cell_angstrom": [10.5, 10.5, 29.0], "elements": "Si O O O O O O O O O Si Si O Si O O O O O Si O O Si Si Si O O Si O O O O O Si Si Si Si O O O Si O Si O O Si O Si O O O O O O O Si Si O O Si O Si Si O O Si O O O O O Si Hf Hf O Hf Hf O O O Hf O Hf O O O O O O O O O O O Hf Hf O O O O O O O O O O O Hf O O O Hf O Hf Hf O Hf O O Hf O Hf Hf O O Hf O O Hf O O Hf Hf O Hf O O O Hf O Hf O O Hf Dy O La Dy Dy O La O Dy O O O O O O O O Dy O Dy", "tags": "01001000000011111010000110011010001111010101011010101011001001100001111011121212221222222221112211222112122112121211121212221112211121211112122111111111111111111111", "positions_angstrom": [[1.001, 0.464, 6.12], [0.75, 9.088, 9.909], [0.733, 9.462, 5.494], [10.414, 1.648, 5.779], [3.399, 7.706, 12.289], [9.079, 9.995, 8.458], [3.467, 5.588, 7.333], [7.79, 6.24, 5.132], [2.524, 7.428, 5.507], [0.857, 7.606, 7.445], [3.625, 1.691, 6.584], [9.263, 5.832, 5.715], [1.776, 4.394, 13.595], [4.695, 7.824, 13.209], [7.953, 3.089, 12.669], [6.126, 4.859, 11.101], [5.897, 6.951, 9.56], [1.061, 4.887, 7.682], [2.256, 2.102, 10.768], [0.24, 6.236, 8.075], [2.949, 3.075, 7.071], [9.174, 3.035, 7.812], [0.988, 7.881, 5.843], [6.944, 5.869, 10.207], [3.529, 3.045, 10.544], [4.939, 6.402, 5.184], [7.831, 2.153, 5.754], [3.116, 3.537, 13.664], [0.042, 6.327, 9.68], [4.55, 7.909, 7.264], [6.234, 2.212, 14.147], [6.599, 3.22, 7.812], [0.977, 0.293, 7.726], [2.572, 4.368, 7.945], [9.066, 3.151, 11.482], [0.118, 10.22, 8.989], [9.682, 6.219, 11.054], [7.36, 9.277, 10.384], [10.41, 6.859, 5.123], [5.733, 8.94, 12.591], [3.802, 6.824, 6.299], [8.262, 2.619, 10.181], [9.294, 2.764, 6.188], [7.846, 4.939, 9.216], [5.089, 1.95, 5.916], [6.245, 9.89, 11.403], [4.748, 2.236, 9.816], [7.906, 3.385, 8.789], [3.902, 3.529, 12.105], [3.947, 0.714, 7.818], [4.278, 8.195, 14.779], [9.305, 6.053, 7.339], [0.006, 1.078, 9.881], [6.349, 5.993, 7.294], [10.451, 6.894, 12.308], [7.508, 1.611, 13.367], [7.565, 9.588, 8.788], [6.233, 4.165, 5.357], [1.237, 0.187, 12.155], [6.339, 5.727, 5.688], [6.504, 0.295, 8.562], [5.01, 0.76, 9.105], [0.883, 1.381, 11.164], [2.498, 0.951, 5.672], [7.126, 8.416, 7.769], [6.422, 2.822, 6.225], [9.533, 4.225, 5.463], [8.143, 6.713, 10.962], [4.941, 10.308, 10.462], [2.916, 2.023, 14.198], [7.006, 0.622, 12.182], [5.906, 7.376, 7.999], [1.73, 2.948, 19.757], [8.481, 2.865, 19.796], [1.354, 1.222, 18.75], [8.664, 6.941, 23.449], [5.253, 8.032, 19.665], [1.66, 8.195, 21.864], [3.339, 6.89, 19.705], [1.664, 0.22, 22.059], [3.413, 9.607, 22.348], [5.163, 8.195, 21.866], [6.919, 5.375, 18.208], [10.416, 5.791, 23.872], [3.413, 2.984, 23.819], [8.663, 5.468, 22.063], [10.413, 8.231, 23.821], [5.162, 2.945, 21.863], [6.909, 2.983, 23.819], [6.913, 8.234, 23.824], [3.414, 0.544, 23.873], [10.426, 9.32, 20.197], [3.394, 4.165, 20.188], [10.346, 2.315, 12.032], [3.414, 4.356, 22.348], [10.413, 9.606, 22.351], [8.662, 6.463, 18.02], [8.552, 3.874, 18.059], [10.414, 2.983, 23.817], [6.912, 0.544, 23.877], [1.664, 2.946, 21.863], [6.943, 9.304, 20.226], [10.363, 3.662, 20.21], [3.414, 5.793, 23.875], [3.369, 9.369, 20.182], [8.662, 8.195, 21.866], [5.165, 0.22, 22.059], [10.408, 10.364, 18.245], [6.949, 6.826, 19.845], [5.162, 5.47, 22.06], [8.634, 9.214, 18.202], [6.913, 9.606, 22.353], [8.98, 1.262, 18.683], [1.665, 6.94, 23.446], [5.042, 2.757, 19.67], [1.613, 4.401, 18.238], [7.034, 0.054, 18.503], [8.662, 0.219, 22.064], [3.067, 6.271, 16.643], [5.164, 1.691, 23.446], [5.076, 4.186, 18.193], [8.663, 1.692, 23.448], [5.163, 6.941, 23.449], [6.912, 5.794, 23.873], [3.39, 1.638, 20.092], [3.268, 0.19, 18.555], [5.282, 6.735, 17.989], [10.414, 0.544, 23.873], [1.664, 1.693, 23.446], [0.134, 6.726, 19.468], [6.727, 1.598, 19.763], [1.613, 7.984, 19.837], [6.912, 4.357, 22.348], [2.981, 10.418, 16.478], [10.414, 4.357, 22.347], [8.758, 1.224, 14.282], [6.883, 4.129, 20.144], [0.441, 6.583, 16.104], [8.737, 7.786, 19.651], [1.666, 5.471, 22.056], [10.287, 5.328, 17.49], [3.409, 8.234, 23.818], [8.662, 2.945, 21.864], [3.484, 5.417, 18.377], [8.735, 2.214, 16.359], [1.261, 8.971, 14.215], [4.778, 1.189, 15.698], [5.958, 4.312, 13.073], [5.027, 6.186, 15.651], [3.004, 4.194, 9.51], [0.906, 0.702, 14.418], [6.82, 5.218, 16.225], [2.282, 8.272, 15.952], [1.567, 9.025, 18.099], [9.631, 4.652, 11.525], [5.201, 9.568, 18.31], [4.277, 4.238, 14.572], [6.966, 0.953, 16.728], [4.551, 1.642, 17.937], [5.568, 6.453, 13.475], [9.976, 4.115, 15.838], [0.148, 5.489, 14.245], [10.297, 0.638, 16.448], [1.468, 8.526, 11.934]]}, "structure_after_r2SCAN": {"cell_angstrom": [10.5, 10.5, 29.0], "elements": "Si O O O O O O O O O Si Si O Si O O O O O Si O O Si Si Si O O Si O O O O O Si Si Si Si O O O Si O Si O O Si O Si O O O O O O O Si Si O O Si O Si Si O O Si O O O O O Si Hf Hf O Hf Hf O O O Hf O Hf O O O O O O O O O O O Hf Hf O O O O O O O O O O O Hf O O O Hf O Hf Hf O Hf O O Hf O Hf Hf O O Hf O O Hf O O Hf Hf O Hf O O O Hf O Hf O O Hf Dy O La Dy Dy O La O Dy O O O O O O O O Dy O Dy", "tags": "01001000000011111010000110011010001111010101011010101011001001100001111011121212221222222221112211222112122112121211121212221112211121211112122111111111111111111111", "positions_angstrom": [[1.001, 0.464, 6.12], [0.694, 9.058, 9.853], [0.733, 9.462, 5.494], [10.414, 1.648, 5.779], [3.266, 7.692, 12.121], [9.079, 9.995, 8.458], [3.467, 5.588, 7.333], [7.79, 6.24, 5.132], [2.524, 7.428, 5.507], [0.857, 7.606, 7.445], [3.625, 1.691, 6.584], [9.263, 5.832, 5.715], [1.582, 3.961, 13.473], [4.512, 7.829, 13.088], [7.823, 3.006, 12.653], [6.231, 4.929, 11.33], [5.876, 6.913, 9.56], [1.061, 4.887, 7.682], [2.192, 2.126, 10.702], [0.24, 6.236, 8.075], [2.949, 3.075, 7.071], [9.174, 3.035, 7.812], [0.988, 7.881, 5.843], [6.925, 5.87, 10.278], [3.522, 3.005, 10.516], [4.939, 6.402, 5.184], [7.831, 2.153, 5.754], [3.047, 3.33, 13.558], [0.048, 6.257, 9.684], [4.55, 7.909, 7.264], [6.254, 2.043, 14.311], [6.599, 3.22, 7.812], [0.977, 0.293, 7.726], [2.572, 4.368, 7.945], [8.942, 3.094, 11.473], [0.103, 10.227, 8.969], [9.648, 6.174, 11.027], [7.299, 9.272, 10.387], [10.41, 6.859, 5.123], [5.566, 8.986, 12.567], [3.802, 6.824, 6.299], [8.206, 2.557, 10.151], [9.294, 2.764, 6.188], [7.805, 4.916, 9.271], [5.089, 1.95, 5.916], [6.082, 9.851, 11.303], [4.742, 2.178, 9.821], [7.906, 3.385, 8.789], [3.902, 3.423, 12.074], [3.947, 0.714, 7.818], [3.972, 8.281, 14.624], [9.305, 6.053, 7.339], [-0.028, 1.071, 9.866], [6.349, 5.993, 7.294], [10.452, 6.757, 12.291], [7.328, 1.508, 13.224], [7.565, 9.588, 8.788], [6.233, 4.165, 5.357], [1.22, 0.196, 12.113], [6.339, 5.727, 5.688], [6.504, 0.295, 8.562], [4.994, 0.729, 9.074], [0.843, 1.398, 11.144], [2.498, 0.951, 5.672], [7.126, 8.416, 7.769], [6.422, 2.822, 6.225], [9.533, 4.225, 5.463], [8.163, 6.774, 10.897], [4.805, 10.169, 10.318], [2.976, 1.799, 14.094], [6.644, 0.713, 12.007], [5.906, 7.376, 7.999], [1.132, 2.503, 19.381], [7.901, 2.395, 19.429], [0.743, 0.75, 18.481], [8.054, 6.41, 23.086], [4.666, 7.478, 19.342], [1.051, 7.664, 21.501], [2.735, 6.381, 19.321], [1.054, -0.31, 21.696], [2.803, 9.076, 21.985], [4.553, 7.664, 21.503], [6.386, 4.879, 17.816], [9.806, 5.26, 23.509], [2.803, 2.454, 23.456], [8.054, 4.938, 21.7], [9.804, 7.7, 23.458], [4.552, 2.414, 21.5], [6.299, 2.452, 23.455], [6.303, 7.703, 23.461], [2.805, 0.013, 23.51], [9.834, 8.794, 19.854], [2.82, 3.691, 19.815], [10.253, 2.299, 12.001], [2.804, 3.825, 21.985], [9.804, 9.075, 21.988], [8.101, 5.972, 17.658], [7.902, 3.365, 17.65], [9.804, 2.452, 23.454], [6.302, 0.013, 23.514], [1.054, 2.415, 21.5], [6.283, 8.81, 19.873], [9.766, 3.228, 19.837], [2.804, 5.263, 23.512], [2.777, 8.889, 19.838], [8.053, 7.665, 21.503], [4.555, -0.311, 21.696], [9.78, 9.913, 17.933], [6.401, 6.32, 19.48], [4.552, 4.939, 21.696], [8.014, 8.745, 17.906], [6.303, 9.075, 21.99], [8.368, 0.803, 18.325], [1.055, 6.41, 23.083], [4.531, 2.278, 19.3], [1.061, 3.926, 17.83], [6.308, -0.398, 18.201], [8.052, -0.312, 21.7], [2.545, 5.996, 16.324], [4.554, 1.16, 23.083], [4.496, 3.628, 17.774], [8.053, 1.161, 23.085], [4.553, 6.41, 23.086], [6.302, 5.264, 23.51], [2.83, 1.216, 19.622], [2.742, -0.276, 18.226], [4.718, 6.156, 17.725], [9.804, 0.013, 23.51], [1.055, 1.162, 23.083], [-0.403, 6.248, 19.036], [6.21, 1.121, 19.542], [1.042, 7.511, 19.466], [6.302, 3.826, 21.985], [2.42, 10.173, 16.189], [9.804, 3.826, 21.984], [8.608, 0.901, 13.94], [6.286, 3.648, 19.775], [-0.063, 6.186, 15.786], [8.169, 7.302, 19.272], [1.056, 4.94, 21.693], [9.753, 4.897, 17.104], [2.8, 7.704, 23.455], [8.053, 2.414, 21.501], [2.924, 4.915, 17.967], [8.148, 1.688, 16.022], [0.898, 8.906, 14.013], [4.51, 0.312, 15.243], [5.929, 4.329, 13.34], [4.56, 6.177, 15.488], [3.035, 4.188, 9.499], [0.684, 0.64, 14.362], [6.318, 4.962, 15.793], [1.696, 7.993, 15.701], [1.017, 8.62, 17.761], [9.473, 4.617, 11.571], [4.567, 8.891, 17.895], [4.025, 4.247, 14.45], [6.564, 0.183, 16.321], [4.4, 0.873, 17.717], [5.366, 6.497, 13.439], [9.524, 3.664, 15.498], [-0.132, 5.02, 13.928], [9.783, 0.178, 16.16], [1.32, 8.494, 11.853]]}, "notes_on_the_results": {"known_limit": "Where our DFT code holds a lanthanide's 4f shell in the core, it uses pslibrary's PAW files with an added f projector. That projector was set by agreement with VASP, so a repeat in VASP isn't wholly independent. "}, "run_times": ["melt and quench of 2 cells with the learned potential PET-MAD, 64 runs (164 atoms): 2,496 to 7,906 s each on 4 vCPUs (AMD EPYC, Intel Xeon).", "r²SCAN relaxation in our DFT code, 128 runs (164 atoms): 144 to 1,318 s each on 16 vCPUs (AMD EPYC, Intel Xeon).", "HSE06 single point in our DFT code, 4 runs (164 atoms): 440 to 667 s each on 16 vCPUs (AMD EPYC)."]}